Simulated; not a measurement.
{"formula": "TbTmS2Cl2", "space_group": "Pmm2", "property": "band gap", "method": {"name": "HSE06, without phonons or spin–orbit coupling", "program": "our DFT code", "known_error": "In our tests on six semiconductors with 4f electrons in the core, HSE06's gap was narrower than the measured one, mostly an edge of absorption, by 0.35 eV on average and by up to 0.6."}, "notes": ["Real 4f levels can lie within the gap, and absorb light below it.", "Coordinates of k are in the reciprocal axes of the conventional cell.", "The remaining notes are on the crystal's structure and ground state.", "Tb and Tm are calculated as trivalent, with their 4f electrons held in the core, so those moments and levels are left out. Their PAW files are pslibrary's, regenerated with an added f projector that was set by agreement with VASP.", "Tm's empty 4f level may really lie below the conduction band, and narrow the gap."], "caution": "The crystal's structure or ground state is in some doubt; see the notes after the results.", "values": {"band_gap_eV": 3.8, "gap_type": "direct", "valence_top_at": "Γ", "conduction_bottom_at": "Γ", "least_direct_gap_eV": 3.8}, "structure": {"cell": {"a": 3.957, "b": 5.314, "c": 7.433}, "sites": [["Tb", "1a", 0, 0, 0], ["Tm", "1d", 0.5, 0.5, 0.3101], ["S", "1b", 0, 0.5, 0.0626], ["S", "1c", 0.5, 0, 0.2573], ["Cl", "1b", 0, 0.5, 0.5416], ["Cl", "1c", 0.5, 0, 0.7604]], "relaxed_in": "r²SCAN+rVV10", "starting_structure": "a calculated one from the Open Quantum Materials Database"}, "ground_state": {"method": "r²SCAN+rVV10", "program": "our DFT code", "energy_above_hull_meV_per_atom": 20, "band_gap_eV": 3.17, "magnetic_order_without_4f_moments": "none"}, "notes_on_the_results": {"notes": ["The valence bands are as high at the zone-boundary point k = (0, 0, 0.5), to within 0.01 eV.", "The remaining notes are on the crystal's structure and ground state.", "The crystal's relaxation moved far from the starting structure."]}, "run_times": {"this_property": ["Our DFT code, HSE06 single point (6 atoms, 32 k-points): 13 s on 16 vCPUs (Intel Xeon)."]}}